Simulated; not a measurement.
{"formula": "Y2WO6", "space_group": "P2_12_12_1", "property": "surface energy and band edges", "of": {"face": "(0 1 2)", "termination": "O, with Y at 0.09 Å, O at 0.39 Å and O at 0.72 Å beneath it as cut"}, "method": {"name": "r²SCAN on a slab", "program": "dft"}, "notes": ["The cut isn't flat, but goes round some atoms.", "The cut breaks 18.4 Y–O (2.21 to 2.95 Å) and 2.8 W–O (1.88 to 2.00 Å) bonds per nm², for the two new faces together.", "The slab is bare and stoichiometric. A learned potential (PET-OMat) chose its cut and starting positions, from which r²SCAN relaxed it.", "The values leave out spin–orbit coupling.", "The remaining notes are on the crystal's structure and ground state.", "A real form can lie above another if it is made at high pressure or temperature. DFT can also misrank two forms, as r²SCAN puts rutile above anatase, and hcp Co above bcc.", "In a wide-gap oxide of Ti, V, Nb, Ta, Mo or W, the gap in r²SCAN is typically 0 to 15% below the measured edge of absorption, by our tests."], "caution": "Some of these results are doubtful; see the notes after them.", "values": {"surface_energy_J_per_m2": null, "ionisation_energy_eV": null, "electron_affinity_eV": null}, "structure": {"cell": {"a": 5.231, "b": 8.58, "c": 20.807}, "sites": [["Y", "4a", 0.0083, 0.2478, 0.3006], ["Y", "4a", 0.0397, 0.7447, 0.932], ["Y", "4a", 0.0426, 0.0859, 0.0652], ["Y", "4a", 0.0886, 0.1041, 0.8347], ["W", "4a", 0.0142, 0.4773, 0.811], ["W", "4a", 0.0674, 0.4812, 0.0569], ["O", "4a", 0.1228, 0.8266, 0.6331], ["O", "4a", 0.1025, 0.8171, 0.4014], ["O", "4a", 0.179, 0.6218, 0.753], ["O", "4a", 0.1786, 0.1092, 0.3804], ["O", "4a", 0.1851, 0.0456, 0.502], ["O", "4a", 0.2074, 0.4517, 0.6212], ["O", "4a", 0.2139, 0.3793, 0.5025], ["O", "4a", 0.2081, 0.1263, 0.6407], ["O", "4a", 0.2262, 0.3181, 0.7784], ["O", "4a", 0.2407, 0.3249, 0.016], ["O", "4a", 0.2279, 0.4455, 0.3711], ["O", "4a", 0.2456, 0.0283, 0.2503]], "relaxed_in": "r²SCAN", "starting_structure": "a measured one from the Crystallography Open Database", "slab": {"atoms": 144, "thickness_A": 13.2, "surface_cell": {"a": 5.23, "b": 26.97, "gamma": 90.0}}}, "ground_state": {"method": "r²SCAN", "program": "dft", "energy_above_hull_meV_per_atom": 25, "magnetic_order": "none"}, "notes_on_the_results": {"notes": ["More than 3.5 Å below the face, neighbouring atoms move 1.2 Å against each other as the slab relaxes, so it may no longer be a piece of this crystal. So its figures are unreliable, and none is given as a value.", "The remaining notes are on the crystal's structure and ground state.", "The crystal lies 25 meV per atom above another structure of this formula, one from the Materials Project in space group P2/c."], "on_the_method": {"known_error": "None applies, since it gives no value."}}, "run_times": {"this_property": ["The learned potential PET-OMat, first guess at the structure, which DFT may not use (72 atoms): 20 s on 4 vCPUs (AMD EPYC).", "The learned potential PET-OMat, screening and relaxations of candidate slabs, 5 runs: from 13 s (at most 128 atoms) to 15 min (at most 200 atoms, 4 faces) on 16 vCPUs (AMD EPYC), summing to 31 min.", "r²SCAN relaxation in a fixed cell (144 atoms, 4 k-points, cell with vacuum, 13 steps): 3.1 min on 16 vCPUs (AMD EPYC).", "r²SCAN single point, 3 runs: from 58 s (72 atoms, 16 k-points) to 5.5 min (144 atoms, 4 k-points, cell with vacuum) on 4 vCPUs, summing to 8.9 min.", "r²SCAN relaxation in a fixed cell, 5 runs (cell with vacuum): from 61 s (72 atoms, 8 k-points, 11 steps) to 3.1 min (216 atoms, 4 k-points, 9 steps) on 16 vCPUs (AMD EPYC), summing to 9.5 min.", "r²SCAN single point, 8 runs: from 16 s (72 atoms, 6 k-points, cell with vacuum) to 1.8 min (216 atoms, 4 k-points, cell with vacuum) on 16 vCPUs, summing to 7.5 min.", "r²SCAN single point with band energies, 3 runs: from 15 s (72 atoms, 8 k-points, bands at 1 k-point) to 6.6 min (216 atoms, 4 k-points, bands at 13 k-points, cell with vacuum) on 16 vCPUs (AMD EPYC), summing to 11 min.", "HSE06 single point with band energies (72 atoms, 8 k-points, bands at 2 k-points): 64 s on 32 vCPUs (AMD EPYC).", "HSE06 single point, 2 runs (cell with vacuum): 2.0 min (72 atoms, 6 k-points) and 5.0 min (144 atoms, 3 k-points) on 16 vCPUs (AMD EPYC).", "Together these used 19 vCPU-hours.", "These runs were for 4 cuts of its faces together."]}}